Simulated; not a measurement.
{"formula": "Y3Co4B4N3", "space_group": "I4/mmm", "property": "plasma frequency and Fermi velocity", "method": {"name": "r²SCAN", "program": "The DFT code and BoltzTraP2 26.3.1", "known_error": "In our tests on 28 metals, its plasma frequencies missed the measured ones by 13% in the median and were mostly too high, most of all in the magnets Fe and FeSn, at 1.7 and 2.6 times the measured."}, "notes": ["BoltzTraP2 interpolated the bands from 354 irreducible k-points. The sums over the Fermi surface are at 300 K, without spin–orbit coupling. The plasma frequency is Drude's, unscreened. All electrons are taken to have one mean free path λ, which isn't calculated. Correlations that make electrons heavier are left out."], "structure": {"cell": {"a": 3.466, "c": 25.137}, "sites": [["Y", "2a", 0, 0, 0], ["Y", "4e", 0, 0, 0.3001], ["Co", "8g", 0, 0.5, 0.1017], ["B", "4e", 0, 0, 0.1457], ["B", "4e", 0, 0, 0.4405], ["N", "2b", 0, 0, 0.5], ["N", "4e", 0, 0, 0.2061]], "relaxed_in": "r²SCAN", "starting_structure": "a calculated one, made by putting other elements into a structure from the Materials Project or the Crystallography Open Database and relaxing it with the learned potential PET-OMat"}, "values": {"plasma_frequency_eV": 2.24, "rms_fermi_velocity_1e5_m_per_s": 3.01, "resistivity_times_mean_free_path_1e-16_ohm_m2": 34.6, "lowest_plasma_frequency_eV": 1.43, "highest_plasma_frequency_eV": 2.55, "resistivity_times_mean_free_path_along_best_axis_1e-16_ohm_m2": 26.7, "resistivity_times_mean_free_path_along_worst_axis_1e-16_ohm_m2": 83.7}, "ground_state": {"method": "r²SCAN", "program": "dft", "energy_above_hull_meV_per_atom": 34, "magnetic_order": "none"}, "notes_on_the_results": {"notes": ["The plasma frequency is 2.55 eV in the ab plane and 1.43 along c, with a root mean square of 2.24. On their own k-mesh, these sums have 0.23 states per eV and atom at the Fermi level.", "The resistivity times λ is 26.7 × 10⁻¹⁶ Ω m² in the ab plane and 83.7 along c, with a harmonic mean of 34.6."]}, "run_times": {"this_property": ["r²SCAN single point with band energies (14 atoms, 288 k-points, bands at 63 k-points): 16 s on 4 vCPUs (AMD EPYC).", "r²SCAN single point with band energies, 4 runs (14 atoms, 288 k-points): from 11 s (bands at 157 k-points) to 18 s (bands at 320 k-points) on 16 vCPUs (AMD EPYC), summing to 59 s.", "BoltzTraP2, band interpolation and Boltzmann transport, 3 runs (14 atoms, 8 bands): from 4 s (157 irreducible k-points) to 7 s (354 irreducible k-points) on 4 vCPUs (AMD EPYC), summing to 17 s.", "Together these used 18 vCPU-minutes."]}}